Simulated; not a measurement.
{"property": "core-level binding energies and their shifts (XPS)", "surface": "bare Cu₂O(111)", "species": "Hhfac (hexafluoroacetylacetone (enol)), after a reaction on the surface. It is split into C5HF6O2 (bonded to the surface's Cu) and H (bonded to the surface's O). Within the adsorbate 1 O–H bond opened.", "structure_from": "r²SCAN+rVV10 in our DFT code relaxed it, after a search with a learned potential. That search was for the whole adsorbate and met this product on the way, so other products may lie lower, and the barrier to it wasn't calculated. In that functional it lies at -1.76 eV from the clean slab and the free adsorbate.", "series": ["Core levels of the products of the adsorption of the β-diketones on bare Cu₂O(111), changing the end groups", "Core levels of the products of the adsorption of Hhfac on bare oxides, changing the oxide"], "slab": "The slab was cut from the bulk crystal, with 4 trilayers, of which the lowest 2 are held. Its back is bare and relaxed. Here its cell has 34 O, 64 Cu, 5 C, 6 F and 2 H in all, on 1.24 nm², which makes 0.81 of the added species per nm². This is the stoichiometric face, whose singly bonded Cu have sunk sideways, 1.6 Å from their sites, and move easily. A face without them may be more stable, and wasn't tried. The clean face is metastable, as a rearranged form of a slab of 96 atoms lies about 0.1 eV lower in r²SCAN+rVV10.", "definition": "A binding energy is the energy that takes one electron out of that atom's core shell, with the other electrons relaxed and the nuclei held, as in the main line of an X-ray photoelectron spectrum (XPS). It counts from the clean face's vacuum level, with the substrate's own lines held where they are on the clean face, as spectra are aligned in practice. A measured spectrum counts from the sample's Fermi level, and so lies several eV lower, so it's the distances between the lines here, the substrate's included, that compare with one. A shift is this line less the other, so that a positive one is a higher binding energy. Its initial-state part is the change in the depth of the shell's Kohn–Sham level without a hole, and its final-state part is the rest, which is negative where the hole is better screened. Satellites, multiplets and vibrations are left out.", "method": "Plane-wave PAW DFT in VASP 6.6.1, in r²SCAN, HSE06 and PBEsol, all on that one structure, with a cutoff of 450 eV, real-space projectors, Gaussian smearing of 0.05 eV, the Γ point, and the Coulomb kernel cut off across the vacuum. The PAW files are O, Cu, C, F and H. Each energy is the difference of two self-consistent total energies, with and without the hole (ΔSCF). The hole is spherical and has no spin, and the rest of the core is frozen. The runs have no spin. The electron leaves the slab. Our own classical correction turns the thin slab, with a hole in every cell, into a thick solid with one hole. It treats the hole as a charge in a layered dielectric (after Komsa and Pasquarello, Phys. Rev. Lett. 110, 095505, 2013), whose permittivity is the slab's own answer to a field in r²SCAN. With a hole the bands' fillings are held, with few or no empty bands, so VASP's warnings of too few bands and of their order are expected. The energy is minimised until a step gains under 3 meV, or for at most 16 steps (twice, if those still gain over 30), in PBEsol from the ground state's orbitals, and then in each other functional from the last one's. That aims at the state which grows out of the ground state, though where the hole pulls an empty level down, electrons can drift into it. Charges are Bader's, from critic2, and count the hole's own. They're only a rough guide to a shift, since a hole makes its atom's basin swell, and the border between two atoms of one element moves easily. So a species' gain of Bader electrons overstates what the hole draws from the slab, most of all where its atom is bonded to the surface. A bond here is a distance within about 0.4 Å of the sum of two covalent radii.", "scale": "The calculation gives only differences, so each functional is made to match one measured line of each element, which no shift depends on: O 1s at 539.9 eV in H2O gas (as given by Ozaki et al., 2016); F 1s at 694.31 eV in HF gas (as given by Beach, 1985); C 1s at 290.84 eV in CH4 gas (as given by Wang and Chong, 2025); Cu 2p3/2 at 932.7 eV from the Fermi level in copper (as given by the X-Ray Data Booklet), with HSE06 made to match r²SCAN on Cu(hfac)(vtms) gas instead. ", "known_errors": "Our lab check was on OH, water and small molecules on oxides, half of them on TiO₂. r²SCAN missed 14 measured shifts between two lines of one element in one sample by 0.30 eV on average, or 11% of their mean size (HSE06 by 0.31 eV and PBEsol by 0.29 eV), and by 1.1 at most, and had the right sign in 14 of the 14 of 0.2 eV or more. It missed 4 distances between lines of unlike elements by 0.34 eV on average, or 0.16% (HSE06 by 0.26 eV and PBEsol by 0.53 eV), and by 0.5 at most. That met our own marks. It had no case like this one, with such a species on this sort of substrate, so these values' errors may be larger. A transition metal's own line in a compound is less sure: r²SCAN missed 6 measured shifts of Ti, Cr, Fe and Co between gases by 0.45 eV on average, or 18% (HSE06 by 0.30 eV). The scale of Cu is set in a metallic crystal, and carries over to other materials less well. On such scales r²SCAN's binding energies of gases were off from measurements by -0.1 to +0.1 eV for Sn, -1.2 to -0.3 eV for Ti, -1.1 to -0.3 eV for Cr, +0.3 to +0.4 eV for Fe and +0.2 to +0.9 eV for Co (at most 0.3%), and no other element was tested. A distance between such a line and another element's has that error too, and shifts between like compounds should be surer. On the molecules by which we chose the PAW files, r²SCAN's shifts differed on average from those of all-electron PySCF, whose whole core relaxes, by 0.03 eV for O (2%; 8 molecules; 0.05 eV in the final-state part alone), 0.03 eV for F (3%; 8 molecules; 0.01 eV in the final-state part alone), 0.05 eV for C (1%; 10 molecules; 0.03 eV in the final-state part alone) and 0.09 eV for Cu (16%; 3 molecules; 0.10 eV in the final-state part alone). In tests on a few insulators and semiconductors, a line moved by 0.03 eV on average and 0.16 at most with the holes twice as far apart, at the same coverage (21 holes, in PBEsol); by 0.03 eV on average and 0.10 at most with a thicker slab (9 holes, in PBEsol); by 0.01 eV on average and 0.08 at most with a finer k-mesh (15 holes, in PBEsol); by 0.03 eV on average and 0.13 at most with a cutoff of 600 eV and exact projectors (9 holes, in r²SCAN). Between our thin slabs of one compound, the distance of the substrate's own lines from each other varies by up to about 0.4 eV (0.7 in SrTiO₃). No shift of a surface species from a free molecule was checked against measurements, and such a one also has the error of the face's vacuum level. The lines are for this coverage, and include the field of the species in the other cells. In three PBEsol tests outside metals, a quarter of the coverage moved a line by 0.14 to 0.37 eV, or 14 to 27% of the species' change to the vacuum level. A line also depends on its structure: bonds 0.02 Å shorter moved one molecule's Hf 4f by 0.22 eV.", "doubts_on_the_structure": ["Its slab is in a rearranged form, 0.1 eV below that of the clean face whose lines are given here, and its energy counts from that lower one."], "substrate": {"about": "Its own lines are of a hole on one atom near the clean slab's middle, which is only 4 Å under its outermost atoms, moved by their initial-state shifts to the mean of that element's atoms there.", "binding_energy_eV": {"Cu 2p3/2": {"r²SCAN": 937.39, "HSE06": 937.46, "PBEsol": 937.4}, "O 1s": {"r²SCAN": 535.73, "HSE06": 535.67, "PBEsol": 536.01}}, "standard_deviation_of_those_atoms'_levels_in_r²SCAN_eV": {"Cu": 0.1, "O": 0.0}, "electronic_permittivity_in_the_slab's_middle_in_r²SCAN": 9.9, "change_of_the_vacuum_level_from_the_clean_face's_in_r²SCAN_eV": -0.12}, "lines": [{"line": "O 1s", "atom": "O1", "which_is": "O in C5HF6O2, bonded to C, and to Cu of the surface", "atoms_like_it_with_itself": 2, "bond_lengths_ang": {"C": [1.26], "surface Cu": [1.89]}, "height_over_the_clean_face's_outermost_heavy_atom_ang": 1.1, "rerun": "So r²SCAN and HSE06 were run again from r²SCAN's own ground state, which stops sooner, with less of that transfer, and those are the values here. Where a transfer is real, the first value may be the better one. PBEsol's correction for the images takes the new dipole too. At first r²SCAN gave 537.16 eV.", "doubt": "Its energy was slow to settle, probably as electrons drifted into a level that the hole pulls down. So every functional's value may include some or all of that transfer, and a measured line may be split, or lie higher. ", "binding_energy_eV": {"r²SCAN": 537.35, "HSE06": 537.4, "PBEsol": 537.38}, "shifts": [{"from": "the substrate's own line", "eV": {"r²SCAN": 1.62, "HSE06": 1.73, "PBEsol": 1.37}, "initial-state_part_in_r²SCAN_eV": 0.62, "final-state_part_in_r²SCAN_eV": 1.0}, {"from": "free Hhfac's O bonded to C", "eV": {"r²SCAN": -1.55, "HSE06": -1.51, "PBEsol": -1.56}, "initial-state_part_in_r²SCAN_eV": 0.53, "final-state_part_in_r²SCAN_eV": -2.08}], "in_r²SCAN": {"bader_charge_without_and_with_the_hole_e": [-1.19, -0.74], "species'_gain_of_bader_electrons_with_the_hole": 0.34, "correction_for_the_hole's_images_already_included_eV": 2.52}}, {"line": "F 1s", "atom": "F2", "which_is": "F in C5HF6O2, bonded to C", "atoms_like_it_with_itself": 6, "bond_lengths_ang": {"C": [1.34]}, "height_over_the_clean_face's_outermost_heavy_atom_ang": 3.0, "doubt": "Its energy was slow to settle, probably as electrons drifted into a level that the hole pulls down. So every functional's value may include some or all of that transfer, and a measured line may be split, or lie higher. ", "binding_energy_eV": {"r²SCAN": 693.02, "HSE06": 693.25, "PBEsol": 693.0}, "shifts": [{"from": "free Hhfac's F bonded to C (the mean of 6 such atoms, at 694.49 eV in r²SCAN, which lie from 694.41 to 694.63)", "eV": {"r²SCAN": -1.46, "HSE06": -1.28, "PBEsol": -1.45}, "initial-state_part_in_r²SCAN_eV": 0.0, "final-state_part_in_r²SCAN_eV": -1.46}], "in_r²SCAN": {"bader_charge_without_and_with_the_hole_e": [-0.66, 0.07], "species'_gain_of_bader_electrons_with_the_hole": 0.25, "range_of_the_like_atoms'_initial-state_shifts_from_this_one_eV": [-0.04, 0.12], "correction_for_the_hole's_images_already_included_eV": 2.85}}, {"line": "C 1s", "atom": "C3", "which_is": "C in C5HF6O2, bonded to O and 2 C", "atoms_like_it_with_itself": 2, "bond_lengths_ang": {"O": [1.26], "C": [1.4, 1.54]}, "height_over_the_clean_face's_outermost_heavy_atom_ang": 2.0, "doubt": "Its energy was slow to settle, probably as electrons drifted into a level that the hole pulls down. So every functional's value may include some or all of that transfer, and a measured line may be split, or lie higher. ", "binding_energy_eV": {"r²SCAN": 291.37, "HSE06": 292.08, "PBEsol": 291.34}, "shifts": [{"from": "free Hhfac's C bonded to O and 2 C (the mean of 2 such atoms, at 294.40 eV in r²SCAN, which lie from 294.33 to 294.47)", "eV": {"r²SCAN": -3.03, "HSE06": -2.53, "PBEsol": -2.97}, "initial-state_part_in_r²SCAN_eV": 0.1, "final-state_part_in_r²SCAN_eV": -3.13}], "in_r²SCAN": {"bader_charge_without_and_with_the_hole_e": [0.82, -0.31], "species'_gain_of_bader_electrons_with_the_hole": 0.72, "correction_for_the_hole's_images_already_included_eV": 2.31}}, {"line": "C 1s", "atom": "C4", "which_is": "C in C5HF6O2, bonded to 3 F and C", "atoms_like_it_with_itself": 2, "bond_lengths_ang": {"F": [1.33, 1.34, 1.35], "C": [1.54]}, "height_over_the_clean_face's_outermost_heavy_atom_ang": 2.8, "rerun": "So r²SCAN and HSE06 were run again from r²SCAN's own ground state, which stops sooner, with less of that transfer, and those are the values here. Where a transfer is real, the first value may be the better one. PBEsol's correction for the images takes the new dipole too. At first r²SCAN gave 297.14 eV.", "doubt": "Its energy was slow to settle, probably as electrons drifted into a level that the hole pulls down. So every functional's value may include some or all of that transfer, and a measured line may be split, or lie higher. ", "binding_energy_eV": {"r²SCAN": 297.35, "HSE06": 297.76, "PBEsol": 297.1}, "shifts": [{"from": "free Hhfac's C bonded to 3 F and C (the mean of 2 such atoms, at 298.93 eV in r²SCAN, which lie from 298.76 to 299.11)", "eV": {"r²SCAN": -1.59, "HSE06": -1.44, "PBEsol": -1.62}, "initial-state_part_in_r²SCAN_eV": -0.02, "final-state_part_in_r²SCAN_eV": -1.57}], "in_r²SCAN": {"bader_charge_without_and_with_the_hole_e": [1.86, 0.9], "species'_gain_of_bader_electrons_with_the_hole": 0.26, "correction_for_the_hole's_images_already_included_eV": 2.83}}, {"line": "C 1s", "atom": "C5", "which_is": "C in C5HF6O2, bonded to H and 2 C", "atoms_like_it_with_itself": 1, "bond_lengths_ang": {"H": [1.08], "C": [1.4, 1.4]}, "height_over_the_clean_face's_outermost_heavy_atom_ang": 2.5, "doubt": "Its energy was slow to settle, probably as electrons drifted into a level that the hole pulls down. So every functional's value may include some or all of that transfer, and a measured line may be split, or lie higher. ", "binding_energy_eV": {"r²SCAN": 289.68, "HSE06": 289.97, "PBEsol": 289.75}, "shifts": [{"from": "free Hhfac's C bonded to H and 2 C", "eV": {"r²SCAN": -2.11, "HSE06": -1.87, "PBEsol": -2.06}, "initial-state_part_in_r²SCAN_eV": -0.03, "final-state_part_in_r²SCAN_eV": -2.08}], "in_r²SCAN": {"bader_charge_without_and_with_the_hole_e": [0.06, -1.23], "species'_gain_of_bader_electrons_with_the_hole": 0.46, "correction_for_the_hole's_images_already_included_eV": 2.6}}, {"line": "Cu 2p3/2", "atom": "Cu6", "which_is": "surface Cu bonded to O, and to O of the species", "atoms_like_it_with_itself": 2, "bond_lengths_ang": {"O": [1.86], "species O": [1.89]}, "height_over_the_clean_face's_outermost_heavy_atom_ang": -0.6, "binding_energy_eV": {"r²SCAN": 937.65, "HSE06": 937.77, "PBEsol": 937.63}, "shifts": [{"from": "the substrate's own line", "eV": {"r²SCAN": 0.26, "HSE06": 0.3, "PBEsol": 0.23}, "initial-state_part_in_r²SCAN_eV": -0.23, "final-state_part_in_r²SCAN_eV": 0.49}], "in_r²SCAN": {"bader_charge_without_and_with_the_hole_e": [0.61, 1.17], "range_of_the_like_atoms'_initial-state_shifts_from_this_one_eV": [0.0, 0.16], "correction_for_the_hole's_images_already_included_eV": 2.28}}, {"line": "O 1s", "atom": "O7", "which_is": "surface O bonded to H and 3 Cu", "atoms_like_it_with_itself": 1, "bond_lengths_ang": {"H": [0.97], "Cu": [1.85, 1.86, 1.98]}, "height_over_the_clean_face's_outermost_heavy_atom_ang": -0.3, "binding_energy_eV": {"r²SCAN": 537.84, "HSE06": 537.83, "PBEsol": 537.93}, "shifts": [{"from": "the substrate's own line", "eV": {"r²SCAN": 2.1, "HSE06": 2.16, "PBEsol": 1.92}, "initial-state_part_in_r²SCAN_eV": 0.96, "final-state_part_in_r²SCAN_eV": 1.14}], "in_r²SCAN": {"bader_charge_without_and_with_the_hole_e": [-1.23, null], "correction_for_the_hole's_images_already_included_eV": 2.31}}], "agreement_of_the_functionals": {"shifts_whose_sign_they_agree_on": 8, "shifts_whose_sign_they_disagree_on": 0, "their_mean_span": "0.23 eV, or 13% of the shifts' mean size"}, "clean_face's_top_atoms'_binding_energies_in_r²SCAN_eV": ["O bonded to 3 Cu, 0.0 Å deep: 535.11", "Cu bonded to 2 O, 0.7 Å deep: 937.66", "O bonded to 4 Cu, 1.1 Å deep: 536.13", "Cu bonded to O, 1.2 Å deep: 937.54", "O bonded to 4 Cu, 2.5 Å deep: 535.58"], "structure": {"about": "In Å, with z along the outward normal. The atoms with lines are numbered, and the rest of the species and the slab's nearest atoms follow.", "cell_ang": [[11.965, 0.0, 0.0], [-5.982, 10.362, 0.0], [0.0, 0.0, 23.0]], "atoms": ["O1 0.00 0.00 0.00", "F2 -2.01 -1.97 1.91", "C3 -0.82 -0.13 0.96", "C4 -0.79 -1.47 1.73", "C5 -1.70 0.83 1.45", "Cu6 0.46 -0.88 -1.61", "O7 1.04 2.08 -1.41", "O -1.28 2.66 -0.03", "C -1.90 2.12 0.93", "F -0.25 -1.26 2.94", "F -0.04 -2.38 1.10", "C -2.93 2.99 1.68", "F -2.44 3.30 2.90", "F -3.17 4.13 1.04", "F -4.09 2.35 1.87", "H -2.30 0.55 2.30", "H 0.82 1.91 -0.48", "Cu 2.69 1.42 -1.91", "O 0.96 -1.07 -3.40", "Cu 0.95 3.86 -1.93", "Cu -1.79 3.63 -1.58", "Cu -0.63 1.41 -2.23", "Cu -2.31 -1.29 -1.79", "Cu -0.52 -3.52 -1.70", "Cu -0.53 -1.91 -4.14", "O -2.06 -2.90 -1.00", "O 1.13 -7.54 -1.04", "Cu 0.89 0.62 -4.18", "O 3.66 -9.85 -2.16", "Cu 2.31 -8.65 -1.86", "Cu 1.13 -5.87 -1.64", "Cu 2.28 3.22 -4.24", "O 1.18 -4.10 -2.13", "Cu 2.48 -1.87 -4.11", "Cu 2.78 -3.33 -1.69", "Cu -0.63 3.29 -4.12", "O 0.79 2.34 -4.89"]}, "run_times": ["the ground state of a slab in VASP, in PBEsol and then r²SCAN and then HSE06, with its answer to a field (111 atoms): 4,496 s on 16 vCPUs (AMD EPYC).", "a core hole of a slab in VASP, in PBEsol and then r²SCAN and then HSE06, 7 runs (111 atoms): 2,055 to 3,745 s each on 16 vCPUs (AMD EPYC, Intel Xeon).", "a core hole of a slab in VASP, in r²SCAN and then HSE06, 3 runs (111 atoms): 2,217 to 2,857 s each on 16 vCPUs (AMD EPYC, Intel Xeon)."]}